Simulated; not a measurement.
{"formula": "Ti4VGa5", "space_group": "P4/mmm", "property": "orbital make-up of the electronic states", "method": {"name": "r²SCAN, with Löwdin's projections of the states", "program": "our DFT code", "known_error": "In our tests on 61 crystals, our DFT code and VASP agreed within 0.05 eV on a centre and 1 point on a share nine times in ten, but another choice of orbitals often changes a share by 10 to 60% of itself, and typically moves a centre by 0.1 eV, or by 0.3 for an early metal's d and 0.7 for a metal's p."}, "notes": ["Our DFT code projects the states on free atoms' orbitals, made orthogonal by Löwdin's method, and our own script averages over energy, so counts and shares are approximate.", "A shell's centre is the mean energy of the middle 80% of its filled states, over all its element's atoms, and its marks are the means around their 10% and 90% points. Its count includes its share of the bonds, so a formally empty shell has one too.", "Energies are from the Fermi level, and states are counted down to −17 eV. A shell may have gaps between its marks, so its centre is a mean and needn't be a level. Weight in a distant band can pull a mark far out, and the centre too.", "Densities of states are of both spins, and are converged to about 5%, except beside narrow peaks and in dips. Those at the Fermi level are averaged over about 0.1 eV, so beside a steep edge they take in its tail.", "The rest of the states lies in shells that aren't named, such as most elements' outer s, or in no orbital, as between the atoms. Most metals' empty p shells aren't projected on, so their neighbours' counts and shares take in part of that weight."], "caution": "The crystal's structure or ground state is in some doubt; see the notes after the results.", "structure": {"cell": {"a": 2.774, "c": 19.774}, "sites": [["Ti", "2g", 0, 0, 0.1982], ["Ti", "2g", 0, 0, 0.399], ["V", "1a", 0, 0, 0], ["Ga", "1d", 0.5, 0.5, 0.5], ["Ga", "2h", 0.5, 0.5, 0.097], ["Ga", "2h", 0.5, 0.5, 0.2987]], "relaxed_in": "r²SCAN", "starting_structure": "a calculated one from the Alexandria database"}, "values": {"filled_shells": {"Ti 3d": {"electrons_per_atom": 3.0, "centre_eV": -1.48, "lower_mark_eV": -4.5, "upper_mark_eV": -0.3}, "V 3d": {"electrons_per_atom": 3.9, "centre_eV": -1.85, "lower_mark_eV": -4.2, "upper_mark_eV": -0.5}, "Ga 4s": {"electrons_per_atom": 1.1, "centre_eV": -7.08, "lower_mark_eV": -9.8, "upper_mark_eV": -3.5}, "Ga 4p": {"electrons_per_atom": 2.4, "centre_eV": -3.38, "lower_mark_eV": -7.8, "upper_mark_eV": -1.1}}, "states_at_the_fermi_level_per_eV_per_atom": 0.53, "mean_states_per_eV_per_atom_in_ranges_from_the_fermi_level": {"−1.5 to 0 eV": 0.67, "−0.3 to 0 eV": 0.66, "0 to 0.3 eV": 0.54, "0 to 1.5 eV": 0.69}, "shares_at_the_fermi_level_percent": {"Ti 3d": 70, "V 3d": 13, "Ga 4p": 12, "Ga 4s": 1, "the rest": 5}, "states_at_the_fermi_level_per_eV_per_atom_of_its_element": {"Ti 3d": 0.93, "V 3d": 0.68, "Ga 4s": 0.01, "Ga 4p": 0.12}}, "ground_state": {"method": "r²SCAN", "program": "our DFT code", "energy_above_hull_meV_per_atom": 12, "magnetic_order": "antiferromagnetic"}, "notes_on_the_results": {"notes": ["Within 1.5 eV of the Fermi level the density of states, per eV and atom and averaged over about 0.1 eV, is highest (1.05) at the upper end of that range. Within 1.5 eV of the Fermi level it is lowest (0.47) at −1.40 eV.", "The remaining notes are on the crystal's structure and ground state.", "Only some starts reach its moments, and DFT often gives such a metal moments that the real one lacks, so this one's may not be real."]}, "run_times": {"this_property": ["Our DFT code, r²SCAN single point with density of states (20 atoms, 9×9×9 k-mesh, 17×17×17 k-mesh for the density of states, spin-polarised): 2.9 min on 16 vCPUs (AMD EPYC)."]}}